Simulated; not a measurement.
{"formula": "Ac2MgCrO6", "space_group": "P2_1/c", "property": "relaxed structure and formation energy", "method": {"name": "r²SCAN+U (U = 1 eV on Cr)", "program": "dft", "known_error": "On oxides and halides with a U in our tests, it missed measured formation enthalpies by 0.03 eV per atom and volumes by 1% on average."}, "notes": ["A learned potential took the relaxation's first steps, and DFT finished it. No distortion of lower symmetry was looked for, except any that an order of spins or orbitals brings, so the crystal may be unstable against one.", "The values with spin–orbit coupling rest on a further run, with no atom moved and the spins started along c. All the others leave it out.", "The hull is built from a list of measured and predicted phases of these elements, in the same method. Most of those were relaxed by a learned potential and then loosely by DFT, which in a few left the potential's cell as it was.", "The energies of the metals with a U, and of O₂, F₂ and Cl₂, each have a shift that is fitted to measured formation enthalpies.", "A label such as O1 counts that element's sites, in the structure's order.", "The crystal's structure is within 0.1 Å of space group C2/m.", "The formation energy is relative to hcp Mg, Cr's fitted energy, fcc Ac and O₂'s fitted energy.", "Our list of phases has no other structure of this formula, so none was compared.", "Actinium has no stable isotope, so this crystal is radioactive.", "r²SCAN+U can choose the wrong magnetic order, or give one to a crystal that really has none."], "caution": "Some of these results are doubtful; see the notes after them.", "structure": {"cell": {"a": 5.623, "b": 5.596, "c": 9.628, "beta": 125.75}, "sites": [["Mg", "2a", 0, 0, 0], ["Cr", "2d", 0.5, 0, 0.5], ["Ac", "4e", 0.2513, 0.0004, 0.7501], ["O", "4e", 0.222, 0.0012, 0.2598], ["O", "4e", 0.2795, 0.7393, 0.0187], ["O", "4e", 0.2758, 0.2536, 0.021]], "relaxed_in": "r²SCAN+U (U = 1 eV on Cr)", "before_relaxation": {"source": "a calculated one from the Alexandria database", "space_group": "P2_1/c", "cell": {"a": 5.693, "b": 5.645, "c": 9.725, "beta": 125.74}, "sites": [["Mg", "2a", 0, 0, 0], ["Cr", "2d", 0.5, 0, 0.5], ["Ac", "4e", 0.2532, 0.0048, 0.7503], ["O", "4e", 0.206, 0.0033, 0.2597], ["O", "4e", 0.2821, 0.7343, 0.0272], ["O", "4e", 0.2911, 0.2474, 0.0307]]}}, "values": {"formation_energy_eV_per_atom": -3.225, "energy_above_hull_meV_per_atom": 0, "band_gap_eV": 0.84, "density_g_per_cm3": 8.46, "volume_Å3_per_atom": 12.3, "magnetic_order": "ferromagnetic", "kind_of_order_is_decided_in_this_method": true, "net_moment_μB_per_formula_unit": 2.0, "formation_energy_with_spin_orbit_eV_per_atom": -3.221, "band_gap_with_spin_orbit_eV": 0.83, "dimensions_of_bonding": 3, "is_polar": false, "nearest_neighbours_Å": {"Cr–O": 1.89, "Mg–O": 2.02, "Ac–O": 2.61}, "neighbours": {"Mg": "6 O (2 at 2.02, 2 at 2.04 and 2 at 2.07 Å) [MgO₆ octahedron]", "Cr": "6 O (2 at 1.89, 2 at 1.90 and 2 at 1.96 Å) [CrO₆ octahedron]", "Ac": "12 O at 2.61 to 3.02 Å [AcO₁₂ cuboctahedron]", "O1": "1 Cr at 1.89 Å, 1 Mg at 2.04 Å and 4 Ac at 2.61 to 3.02 Å", "O2": "1 Cr at 1.90 Å, 1 Mg at 2.07 Å and 4 Ac (2 at 2.68 and 2 at 2.89 Å)", "O3": "1 Cr at 1.96 Å, 1 Mg at 2.02 Å and 4 Ac at 2.66 to 2.91 Å"}, "shortest_distances_of_other_pairs_Å": {"Cr–Ac": 3.41, "Mg–Ac": 3.41, "Ac–Ac": 3.91, "Mg–Cr": 3.91}, "lowest_mixture_of_other_formulas": [{"formula": "Ac4MgCr3O12", "space_group": "P-1", "share_of_atoms": 0.5, "formation_energy_eV_per_atom": -3.207, "structure_is_by_analogy": true}, {"formula": "Ac2CrO6", "space_group": "C2/c", "share_of_atoms": 0.225, "formation_energy_eV_per_atom": -3.024, "structure_is_by_analogy": true}, {"formula": "MgO", "space_group": "Fm-3m", "share_of_atoms": 0.15, "formation_energy_eV_per_atom": -3.047, "structure_is_from": "the Materials Project"}, {"formula": "Ac2O3", "space_group": "P-3m1", "share_of_atoms": 0.125, "formation_energy_eV_per_atom": -3.688, "structure_is_from": "the Materials Project"}], "energy_above_that_mixture_meV_per_atom": -23}, "notes_on_the_results": {"notes": ["Through its 6 O, Mg shares faces with 8 Ac, and corners with 6 Cr. Through its 6 O, Cr shares faces with 8 Ac, and corners with 6 Mg. Through its 12 O, Ac shares faces with 4 Mg, 4 Cr and 6 Ac, and corners with 12 Ac.", "The relaxed crystal is itself among the listed phases, one from Alexandria.", "Occupations of the d shells' natural orbitals, out of 1 for each spin, with U = 1 eV on Cr: Cr, majority 0.98 × 2, 0.43, 0.36, 0.32 and minority 0.34, 0.32, 0.20, 0.15 × 2.", "The electrons with a U may settle in several states, and this is the lowest that a search found in this cell.", "Whether the band gap is direct is left open, since the calculated cell is nearly 2 copies of a smaller one, whose bands it folds together.", "In our tests on oxides of tetravalent or pentavalent Cr, so narrow a gap in r²SCAN with a U was typically a quarter of HSE06's. So it may be several times too narrow, though the only one that we could set against measurement was too wide."]}, "run_times": {"relaxation_and_ground_state": ["The learned potential PET-OMat, first guess at the structure, which DFT may not use (20 atoms): 11 s on 4 vCPUs (AMD EPYC).", "r²SCAN+U single point, 5 runs (20 atoms): from 43 s (24 k-points, spin-polarised, light settings) to 5.0 min (36 k-points, spin-polarised) on 4 vCPUs (Intel Xeon), summing to 9.3 min.", "r²SCAN+U single point, 14 runs (spin-polarised): from 18 s (20 atoms, 72 k-points, light settings) to 7.3 min (80 atoms, 32 k-points, light settings) on 16 vCPUs, summing to 32 min.", "r²SCAN+U search for the lowest filling of the orbitals, 2 runs (20 atoms, 12 k-points, spin-polarised, light settings): 3.1 to 11 min each on 4 vCPUs (Intel Xeon).", "r²SCAN+U relaxation, 6 runs (spin-polarised): from 2.9 min (20 atoms, 150 k-points, 2 steps) to 22 min (40 atoms, 36 k-points, 14 steps) on 16 vCPUs (Intel Xeon), summing to 76 min.", "r²SCAN+U relaxation (40 atoms, 96 k-points, spin-polarised, 2 steps): 13 min on 32 vCPUs (Intel Xeon).", "r²SCAN+U relaxation, with its SCF unconverged (40 atoms, 96 k-points, spin-polarised): 16 min on 16 vCPUs (Intel Xeon).", "r²SCAN+U single point with band energies, 3 runs (20 atoms, spin-polarised): from 55 s (60 k-points, bands at 18 k-points) to 1.7 min (192 k-points, bands at 71 k-points) on 16 vCPUs, summing to 4.0 min.", "r²SCAN+U+SOC single point with band energies (20 atoms, 60 k-points, bands at 18 k-points): 7.3 min on 16 vCPUs (Intel Xeon).", "Together these used 45 vCPU-hours."]}}